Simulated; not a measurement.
{"formula": "LiPb2PdO6", "space_group": "P2_1/c", "property": "optical response and colour of a metal", "method": {"name": "r²SCAN", "program": "dft", "known_error": "In our tests on 21 metals, its reflectance near 633 nm missed the measured one by 4 percentage points in the median, but by 19 to 28 in copper, TiN and AuAl₂, and in an earlier test by 38 in VN."}, "notes": ["The spectrum is that of independent particles, without local fields or spin–orbit coupling. The free electrons' damping isn't calculated, but taken as 0.1 eV. The transitions between bands are smeared by 0.1 eV, and their lifetimes, which would smooth peaks and dips, are left out.", "A reflectance is a flat surface's at normal incidence, and the colour is that of its mirror reflection in daylight. They and ε are means over polarisations. The film is free-standing and has that mean ε, and the sunlight is AM1.5G. The sphere is far smaller than the wavelength, and a value for a range is a mean over photon energy.", "The lowest plasmon is taken as the first energy at which ε₁ rises through zero with an ε₂ under 2, or under 5 if that zero is sharp. The strongest peak of energy loss can lie far higher. Over 8 eV ε₁ often grazes zero, so the plasmon can be many eV wide, and another zero could have counted. Its energy hasn't been tested against measurement."], "values": {"unscreened_plasma_energy_of_free_electrons_eV": 2.11, "least_unscreened_plasma_energy_over_polarisations_eV": 1.64, "polarisation_of_plasmon_and_onset": "in the direction in which the crystal conducts best", "lowest_plasmon_eV": 18.91, "interband_onset_eV": null, "reflectance_percent": {"450 nm": 28, "550 nm": 28, "633 nm": 25, "650 nm": 24}, "permittivity_at_633_nm": {"ε1": 7.9, "ε2": 3.2}, "interband_ε2": {"0.5 eV": 12, "0.75 eV": 6.8, "1 eV": 2.6, "1.25 eV": 2.4, "1.5 eV": 2.5, "2 eV": 3.2, "3 eV": 6.2, "5 eV": 6.0}, "colour_CIELAB": {"L*": 59, "a*": -4, "b*": -2, "C*": 5}, "sunlight_absorbed_by_an_opaque_piece_percent": 73, "daylight_through_a_10_nm_film_percent": 58, "width_of_hyperbolic_range_eV": 0.0, "absorption_of_a_small_sphere_in_water_um2_per_um3": {"400 to 700 nm": 8.3, "700 to 1350 nm": 6.3}, "mean_interband_ε2_from_800_to_2500_nm": 4.5}, "structure": {"cell": {"a": 5.353, "b": 5.536, "c": 9.498, "beta": 122.56}, "sites": [["Li", "2a", 0, 0, 0], ["Pb", "4e", 0.2124, 0.0575, 0.7414], ["Pd", "2d", 0.5, 0, 0.5], ["O", "4e", 0.1478, 0.1988, 0.4396], ["O", "4e", 0.2294, 0.7149, 0.4209], ["O", "4e", 0.4021, 0.0664, 0.2688]], "relaxed_in": "r²SCAN", "starting_structure": "a calculated one from the Alexandria database"}, "ground_state": {"method": "r²SCAN", "program": "dft", "energy_above_hull_meV_per_atom": 37, "magnetic_order": "none"}, "notes_on_the_results": {"notes": ["The free electrons' plasma energy is 2.11 eV (2.5 along b, 2.1 at 25° from a and 1.6 at 57° from c). The plasmon is given for light polarised in the direction in which the crystal conducts best. That polarisation's ε₁ first rises through zero at 1.02 eV, but with an ε₂ of 3.6 that is too damped to count as a plasmon. With such a loss a zero counts only if its width is under a fifth of its energy, and this one's width is 0.29 eV, which depends on the assumed damping. The lowest zero that is sharp, or has little loss, is the plasmon at 18.91 eV.", "Up to 8 eV, the mean ε₂ of the transitions between bands has a local peak of 9.1 at 3.6 eV. For light polarised in the direction in which the crystal conducts best, the ε₂ of the transitions between bands is already over 1 at 0.3 eV, the lowest energy that is looked at, so no onset is given. A clear window, in which it stays under 1 just above the plasmon, is looked for only where the plasmon lies under 5 eV.", "At 633 nm, depending on the polarisation, the reflectance runs from 22 to 28%, a contrast of 7 points by the unrounded values.", "Between 0.5 and 5 eV, a small sphere of it in water absorbs with its most prominent peak at 0.92 eV, where its cross-section for each volume is 16 μm² per μm³ and ε is −2.3 + 3.3i for the polarisation that absorbs most. By 5 eV that cross-section has risen further, to 63. The sphere's plasmon needs ε₁ near −3.5 and a small ε₂.", "From 4.64 eV to 5.24 eV, ε₁ is negative for one polarisation and positive for another, and that is the widest of several such stretches. But to count as hyperbolic it has to be larger in size than ε₂ in both, and no such range is 0.05 eV wide. Within that stretch it comes nearest at 4.80 eV, where ε is −0.70 + 6.4i nearly perpendicular to the bc plane and 1.9 + 6.1i at 3° from c."]}, "run_times": {"this_property": ["r²SCAN single point with independent-particle optics (20 atoms, 240 k-points, 60-point k-mesh for the optics, 173 bands, k·p interpolation between the k-points): 43 s on 16 vCPUs (Intel Xeon)."]}}